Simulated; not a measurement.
{"formula": "GdPd2Ge2", "space_group": "I4/mmm", "property": "surface energy and work function", "of": {"face": "(1 0 1)", "termination": "half a plane of Gd, with Pd at 0.98 Å beneath it as cut"}, "method": {"name": "r²SCAN on a slab", "program": "dft", "known_error": "In our r²SCAN tests on four faces of Fe and Ni, work functions were 0.25 to 1.0 eV too low, and Fe's mean surface energy matched measurement; other magnets' are untested."}, "notes": ["The slab was started in the crystal's magnetic order, and no other was tried at the face.", "The surface stress is rough: in our test on one face of a metal, it went from 0.8 to 1.9 N/m with the mesh and the thickness.", "The moments are sizes, for each element's outermost atoms, however deep those lie. Each is within a sphere whose radius is about 0.4 of its atom's shortest bond, so a change in that bond at the face changes the value by that alone.", "The cut leaves half of one plane on each side, and a face that ends in a whole plane can have very different values.", "The cut breaks 17.1 Gd–Ge (3.25 Å), 17.1 Gd–Pd (3.31 Å), 8.5 Pd–Ge (2.50 Å) and 8.5 Pd–Pd (3.01 Å) bonds per nm², for the two new faces together.", "The slab is bare and stoichiometric. A learned potential (PET-OMat, with Tb for Gd) chose its cut and starting positions, from which r²SCAN relaxed it. A reconstruction may have been missed, and no other thickness was tried.", "The remaining notes are on the crystal's structure and ground state.", "r²SCAN can choose the wrong magnetic order in a metal."], "values": {"surface_energy_J_per_m2": 1.32, "work_function_eV": 3.56, "tensile_surface_stress_averaged_over_directions_N_per_m": 0.9, "outer_atoms_move_out_from_slab_middle_A": {"Gd": -0.44}, "moment_within_spheres_of_topmost_atoms_μB": {"Gd": 7.11}, "their_moment_within_spheres_in_the_crystal_μB": {"Gd": 7.13}}, "structure": {"cell": {"a": 4.258, "c": 10.14}, "sites": [["Gd", "2a", 0, 0, 0], ["Pd", "4d", 0, 0.5, 0.25], ["Ge", "4e", 0, 0, 0.3799]], "relaxed_in": "r²SCAN", "starting_structure": "a calculated one from the Materials Project", "slab": {"atoms": 40, "thickness_A": 15.7, "surface_cell": {"a": 4.26, "b": 11.0, "gamma": 90.0}}}, "ground_state": {"method": "r²SCAN", "program": "dft", "energy_above_hull_meV_per_atom": 0, "magnetic_order": "antiferromagnetic"}, "notes_on_the_results": {"notes": ["Another cut of this face gives 1.34 J/m², as the mean of its two sides."]}, "run_times": {"this_property": ["The learned potential PET-OMat, first guess at the structure, which DFT may not use (10 atoms): 7 s on 4 vCPUs (Intel Xeon).", "The learned potential PET-OMat, screening and relaxations of candidate slabs, 3 runs (at most 96 atoms): from 43 s (1 face) to 2.9 min (12 faces) on 16 vCPUs (AMD EPYC), summing to 4.9 min.", "r²SCAN relaxation in a fixed cell, 5 runs (spin-polarised, cell with vacuum): from 73 s (30 atoms, 45 k-points, 4 steps) to 8.6 min (60 atoms, 27 k-points, 7 steps) on 16 vCPUs (AMD EPYC), summing to 16 min.", "r²SCAN single point, 10 runs (spin-polarised): from 25 s (10 atoms, 1,183 k-points) to 7.0 min (60 atoms, 52 k-points, cell with vacuum) on 16 vCPUs (AMD EPYC), summing to 23 min.", "Together these used 12 vCPU-hours.", "These runs were for 5 cuts of its faces together."]}}